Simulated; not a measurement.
{"formula": "Rb3Ir2H9", "space_group": "P6_3/mmc", "property": "relaxed structure and formation energy", "method": {"name": "r²SCAN", "program": "dft", "known_error": "On compounds other than oxides and halides in our tests, it missed measured formation enthalpies by 0.06 eV per atom and volumes by 1.6% on average. Its competing phases and elements may have used any of our builds. Put on one zero, their energies agreed within 0.13 meV per atom in nine of ten, but about one magnetic run in fifty ended in another state."}, "notes": ["A learned potential took the relaxation's first steps, and DFT finished it. No distortion of lower symmetry was looked for, except any that an order of spins or orbitals brings, so the crystal may be unstable against one.", "The values with spin–orbit coupling rest on a further run, with no atom moved. All the others leave it out.", "The hull is built from a list of measured and predicted phases of these elements, in the same method. Most of those were relaxed by a learned potential and then loosely by DFT, which in a few left the potential's cell as it was.", "In our tests the cohesive energies of 22 transition metals missed by 0.4 eV per atom on average, and a compound carries its elements' errors in proportion.", "The formation energy leaves out zero-point energy, which matters with so much hydrogen.", "A label such as Rb1 counts that element's sites, in the structure's order.", "The formation energy is relative to bcc Rb, fcc Ir and H₂ molecules.", "Our list of phases has no other structure of this formula, so none was compared.", "The gap in r²SCAN is typically 20 to 30% too narrow, by our tests."], "structure": {"cell": {"a": 5.959, "c": 14.922}, "sites": [["Rb", "2b", 0, 0, 0.25], ["Rb", "4f", "1/3", "2/3", 0.0859], ["Ir", "4f", "1/3", "2/3", 0.6656], ["H", "6h", 0.5347, 0.0694, 0.25], ["H", "12k", 0.2152, 0.4304, 0.5952]], "relaxed_in": "r²SCAN", "before_relaxation": {"source": "a calculated one from the Alexandria database", "space_group": "P6_3/mmc", "cell": {"a": 6.028, "c": 15.082}, "sites": [["Rb", "2b", 0, 0, 0.25], ["Rb", "4f", "1/3", "2/3", 0.0857], ["Ir", "4f", "1/3", "2/3", 0.6661], ["H", "6h", 0.5353, 0.0706, 0.25], ["H", "12k", 0.2153, 0.4306, 0.5957]]}}, "values": {"formation_energy_eV_per_atom": -0.393, "energy_above_hull_meV_per_atom": 0, "cohesive_energy_eV_per_atom": 3.07, "band_gap_eV": 2.57, "gap_is_direct": false, "least_direct_gap_eV": 2.63, "density_g_per_cm3": 4.7, "volume_Å3_per_atom": 16.39, "magnetic_order": "none", "formation_energy_with_spin_orbit_eV_per_atom": -0.39, "band_gap_with_spin_orbit_eV": 2.51, "least_direct_gap_with_spin_orbit_eV": 2.51, "dimensions_of_bonding": 3, "is_polar": false, "nearest_neighbours_Å": {"Ir–H": 1.61, "Rb–H": 2.96}, "neighbours": {"Rb1": "12 H (6 at 3.00 and 6 at 3.20 Å) [distorted RbH₁₂ anticuboctahedron]", "Rb2": "12 H (3 at 2.96, 6 at 3.02 and 3 at 3.21 Å) [distorted RbH₁₂ cuboctahedron]", "Ir": "6 H (3 at 1.61 and 3 at 1.86 Å) [IrH₆ octahedron, uneven bonds, angles 79 to 100°]", "H1": "2 Ir at 1.86 Å (86° apart) and 4 Rb (2 at 3.00 and 2 at 3.21 Å)", "H2": "1 Ir at 1.61 Å and 4 Rb (1 at 2.96, 2 at 3.02 and 1 at 3.20 Å)"}, "shortest_distances_of_other_pairs_Å": {"Ir–Ir": 2.52, "Rb–Ir": 3.64}, "lowest_mixture_of_other_formulas": [{"formula": "Rb2IrH7", "space_group": "P2_1", "share_of_atoms": 0.714, "formation_energy_eV_per_atom": -0.373, "structure_is_from": "our own calculations"}, {"formula": "Rb3IrH6", "space_group": "Fm-3m", "share_of_atoms": 0.238, "formation_energy_eV_per_atom": -0.444, "structure_is_from": "OQMD"}, {"formula": "Ir", "share_of_atoms": 0.048}], "energy_above_that_mixture_meV_per_atom": -21}, "notes_on_the_results": {"notes": ["Through its 6 H, Ir shares a face with 1 Ir. That count leaves out Rb.", "The relaxed crystal is itself among the listed phases, one from Alexandria.", "No moments survive from a start with parallel spins.", "The band gap is indirect, from Γ to M. The least direct gap lies at M."]}, "run_times": {"relaxation_and_ground_state": ["The learned potential PET-MAD, first guess at the structure, which DFT may not use (28 atoms): 16 s on 4 vCPUs (AMD EPYC).", "r²SCAN single point, 3 runs (28 atoms): from 13 s (32 k-points) to 34 s (32 k-points, spin-polarised) on 4 vCPUs (Intel Xeon), summing to 66 s.", "r²SCAN relaxation (28 atoms, 32 k-points, 5 steps): 19 s on 4 vCPUs (Intel Xeon Platinum 8488C).", "r²SCAN single point with band energies, 2 runs (28 atoms, 32 k-points): 20 s (bands at 41 k-points) and 25 s (bands at 19 k-points) on 4 vCPUs (Intel Xeon).", "r²SCAN+SOC single point with band energies (28 atoms, 32 k-points, bands at 9 k-points): 39 s on 4 vCPUs (Intel Xeon Platinum 8488C).", "Together these used 12 vCPU-minutes."]}}